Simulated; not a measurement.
{"material": "A free film of tetragonal (P4₂/nmc) Hf0.5Zr0.5O2 with (101) faces, 5 layers of cations thick, at its crystal's own lattice, with 5 × (H2O taken up) on each face of the cell", "series": ["A free film of tetragonal (P4₂/nmc) Hf0.5Zr0.5O2 with (101) faces, 5 layers of cations thick, at its crystal's own lattice, with both faces ended alike. What changes is the ending.", "A free film of a compound in the phase tetragonal (P4₂/nmc) with (101) faces, 5 layers of cations thick, at its crystal's own lattice, with 5 × (H2O taken up) on each face of the cell. What changes is the compound.", "A free film of Hf0.5Zr0.5O2 with faces that come from the fluorite cube's {111}, 5 layers of cations thick, at its crystal's own lattice, with 5 × (H2O taken up) on each face of the cell. What changes is the phase and its face.", "A free film of tetragonal (P4₂/nmc) Hf0.5Zr0.5O2 with (101) faces, 5 layers of cations thick, at its crystal's own lattice, with n × (H2O taken up) on each face of the cell. What changes is the number n."], "method": "Plane-wave PAW DFT in VASP 6.6.1, with static nuclei and a 600 eV cutoff, on a neutral periodic film of Hf10Zr10O50H20 with 14 Å of vacuum and a dipole correction. It was cut from the crystal's r²SCAN+rVV10 structure (indexed on a cell of 3.580, 3.580 and 5.181 Å at 90.0°, 90.0° and 90.0°), with a face of 7.159 × 7.243 Å at 60.4°. Hf and Zr fill alternate planes, which cross the film. Energies are on a 1×2 k-mesh that is shifted off Γ. Levels are on a 2×2 one with Γ, which can miss a band's edge, and so are HSE06's energies, as differences from r²SCAN+rVV10's. One-shot HSE06 is HSE06's energy and levels on r²SCAN+rVV10's orbitals, without self-consistency. There is no vibrational energy, substrate or electrode. The learned potential PET-MAD, with an electrostatic term of ours, relaxed 1749 arrangements of a face on 1 cut of the crystal, with the inside held, and then 48 whole films. It also relaxed 16 starts made from the forms that like films take at another thickness or strain, in a smaller cell or in a like compound, or from its own with Hf and Zr exchanged. With steps from PET-MAD, r²SCAN+rVV10 relaxed 5 structures, and this is the lowest that keeps the phase. The others ended +0.02, +0.02, +0.08 and -0.30 eV from it. No larger cell was searched, and no other phase unless this film or a like one fell into it. Every atom was free, with no symmetry. The other functionals' values are single points on that structure and on its crystal's. By our own marks, a film keeps its phase if at most a twentieth of its middle layers' bonds break, as few are new, and as vectors they lie within 0.3 Å of the crystal's on average, and keep 40% of the differences between their lengths. A bond that moves by over 1.2 Å counts as broken.", "known_errors": ["r²SCAN+rVV10's adsorption energies of water, with no vibrations, against 10 heats measured on oxides' powders: 39% off on average (our mark is 25%), and 10 are too large in size; the changes between them are 59% off (mark 50%), and 26 of 33 go the right way. This missed our marks.", "r²SCAN+rVV10's adsorption energies of water and ammonia, with no vibrations, against 6 from thermal desorption off single faces of TiO2 and MgO: 24% off on average (our mark is 25%), and 5 are too large in size; the changes between them are 40% off (mark 50%), and 6 of 6 go the right way. This met our marks.", "r²SCAN+rVV10's surface energies with water, against 7 measured on powders: 62% off on average (our mark is 25%), and 0 are too large in size; the changes between them are 92% off (mark 50%), and 13 of 17 go the right way. This missed our marks.", "The crystals' ionisation energies in HSE06, one-shot or self-consistent, against 9 from photoemission on oxides and GaN: 7% off on average (our mark is 10%), and 3 are too large in size; the changes between them are 71% off (mark 50%), and 24 of 27 go the right way. This missed our marks.", "A search with twice the effort, from another seed, found a lower form, by over 0.02 J/m², in 3 of 34 films with an ending or moved ions that keep their phase. The largest gain was 0.09 J/m², or 8% of their mean surface energy.", "The records give the forms so found, but a film with no such start may have missed as much.", "With hydrogen on the faces, the levels depend on which of several nearly tied arrangements is lowest. In 33 of our first 94 watered films with several forms, those within 0.1 eV of each other differed by over 0.5 eV in the vacuum's step, and by up to 1.9 eV, or 30% of an ionisation energy.", "In PBEsol, Quantum ESPRESSO's energies for each area differ from VASP's by 1.1% on average, in 82 of our bare films.", "On average over the 306 of our bare Hf0.5Zr0.5O2 films that had both, one-shot HSE06 differs from self-consistent HSE06 by 0.2% in the energy for each area, +0.05 eV (+0.6%) in the ionisation energy and +0.13 eV (+2.4%) in the gap."], "doubts": ["Some of these results are doubtful; see the notes after them."], "thickness_at_the_crystal's_density_nm": 1.47, "r²SCAN+rVV10_phase": "Of the 64 bonds that its middle has as cut, it has broken 0, and it has made 0 new. As vectors they lie 0.09 Å from the crystal's, and have 111% of the differences between their lengths. The coordination there is 6.5. So it keeps its phase. It is only metastable, as another film that was found lies 0.30 eV a cell (15 meV per cation) lower in r²SCAN+rVV10, at the same lattice. Of the 64 bonds that that one's middle has as cut, it has broken 8, and it has made 0 new. As vectors they lie 0.45 Å from the crystal's, and have 125% of the differences between their lengths. The coordination there is 6.6. So it has left its phase, as it was cut. Of the compound's crystals that we calculated, each turned and strained to fit, the nearest to its middle is polar orthorhombic (Pca2₁), with the atoms a root-mean-square 0.09 Å off, and the next is tetragonal (P4₂/nmc), at 0.34 Å.", "energies": {"about": "The film's energy over that of its crystal and the gases, for the area of its two faces, so it's their mean. The cell takes up 10 H2O, as free molecules at 0 K.", "surface_energy_J_per_m2": {"r²SCAN+rVV10": -0.561, "r²SCAN": -0.561, "PBEsol": -0.614, "LDA": -1.045, "one-shot HSE06": -0.379}, "the_compound's_usual_phase": "monoclinic (P2₁/c)", "the_film's_energy_over_that_phase's_crystal_and_the_gases_meV_per_cation": {"r²SCAN+rVV10": -63.1, "r²SCAN": -43.6, "PBEsol": -66.1, "LDA": -209.4, "one-shot HSE06": 19.2}, "its_own_crystal's_part_of_that_meV_per_cation": {"r²SCAN+rVV10": 94.9, "r²SCAN": 114.1, "PBEsol": 106.6, "LDA": 84.7, "one-shot HSE06": 125.9}, "coverage": "11.09 × (H2O taken up) per nm²", "energy_of_the_change_from_the_bare_film_eV": {"for": "each (H2O taken up)", "r²SCAN+rVV10": -1.164, "r²SCAN": -1.034, "PBEsol": -1.03, "LDA": -1.401, "one-shot HSE06": -0.877, "methods_agree_on_the_sign": "yes"}}, "r²SCAN+rVV10_stress": {"about": "The film's stress beyond its crystal's, as the mean of its two faces. It's positive where a face would shrink, and x is along the cell's first axis.", "surface_stress_N_per_m": {"xx": -1.65, "yy": 0.78, "xy": -0.17}}, "levels_eV": {"the_top's_vacuum_over_the_bottom's": {"r²SCAN+rVV10": 0.89, "r²SCAN": 0.89, "PBEsol": 0.91, "LDA": 0.94}, "about_the_edges": "Against the vacuum beside each face. The film's own edges are its last filled and first empty levels, wherever in the film they lie. The crystal's edges are those of the bulk, placed by the mean potential at the middle layers' cations, so they leave out surface states and confinement.", "the_film's_own_edges": {"r²SCAN+rVV10": {"top": {"ionisation_energy": 6.29, "electron_affinity": 1.5}, "bottom": {"ionisation_energy": 5.39, "electron_affinity": 0.6}, "gap": 4.79}, "one-shot HSE06": {"top": {"ionisation_energy": 7.02, "electron_affinity": 1.53}, "bottom": {"ionisation_energy": 6.13, "electron_affinity": 0.64}, "gap": 5.49}}, "the_crystal's_edges": {"r²SCAN+rVV10": {"top": {"ionisation_energy": 6.26, "electron_affinity": 1.44}, "bottom": {"ionisation_energy": 5.37, "electron_affinity": 0.55}, "gap": 4.82}, "one-shot HSE06": {"top": {"ionisation_energy": 6.96, "electron_affinity": 0.93}, "bottom": {"ionisation_energy": 6.07, "electron_affinity": 0.04}, "gap": 6.03}}, "change_in_the_crystal's_ionisation_energy_from_the_bare_film_as_the_faces'_mean": {"r²SCAN+rVV10": -1.82, "one-shot HSE06": -1.82, "methods_agree_on_the_sign": "yes"}}, "r²SCAN+rVV10_structure": {"about": "Coordinations are Hoppe's effective ones, with their weighted bond lengths. An anion's charge is Bader's, with its hydrogens'. A face's anions are those down to 1.2 Å under its outer layer of cations.", "space_group_within_0.05_A": "P1", "its_cut_leaves_two_like_faces": true, "the_crystal": {"coordination": 6.7, "bond_A": 2.15, "bader_charge_e": 2.68, "anions": ["8 O on 4 cations at 2.22 Å, -1.34 e"]}, "layers_of_cations_from_the_top": {"coordination": [6.1, 6.3, 6.5, 6.5, 6.1], "bond_A": [2.112, 2.131, 2.142, 2.144, 2.125], "bader_charge_e": [2.67, 2.68, 2.68, 2.68, 2.68]}, "spacings_between_them_A": [3.0, 2.974, 2.965, 2.98], "their_changes_from_the_crystal's_percent": [1.9, 1.0, 0.7, 1.2], "each_face's_anions_and_any_foreign_ones_inside": {"top": ["4 O on 3 cations at 2.11 Å, -1.31 e", "2 O on 4 cations at 2.21 Å, -1.34 e", "2 OH on 1 cation at 2.11 Å, -0.69 e", "1 OH on 2 cations at 2.19 Å, -0.71 e", "1 OH on 3 cations at 2.32 Å, -0.71 e", "1 OH2 on 0 cations, +0.00 e", "2 OH2 on 1 cation at 2.49 Å, -0.02 e"], "bottom": ["2 O on 3 cations at 2.08 Å, -1.29 e", "4 O on 4 cations at 2.24 Å, -1.33 e", "2 OH on 1 cation at 2.13 Å, -0.70 e", "2 OH on 3 cations at 2.35 Å, -0.71 e", "1 OH2 on 0 cations, -0.01 e", "2 OH2 on 1 cation at 2.47 Å, -0.02 e"]}, "cell_A": [[7.159, 0.0, 0.0], [3.58, 6.297, 0.0], [0.0, 0.0, 34.3]], "fractional_positions": {"H": "0.9287 0.8843 0.7954; 0.1382 0.8702 0.7822; 0.2434 0.4802 0.7723; 0.2825 0.1101 0.7585; 0.5474 0.1977 0.7568; 0.7635 0.1981 0.7549; 0.8747 0.4976 0.7516; 0.0505 0.1759 0.7497; 0.9891 0.7355 0.7448; 0.4735 0.6203 0.7428; 0.0062 0.9974 0.2818; 0.5093 0.9872 0.2813; 0.6411 0.5056 0.2709; 0.8496 0.5099 0.2706; 0.1530 0.4779 0.2686; 0.3642 0.4835 0.2680; 0.1296 0.1763 0.2564; 0.6992 0.1763 0.2560; 0.0845 0.7907 0.2398; 0.0547 0.9404 0.2046", "O": "0.0794 0.7822 0.7920; 0.3017 0.3665 0.7534; 0.1956 0.0431 0.7529; 0.7064 0.1005 0.7527; 0.8374 0.3946 0.7421; 0.9601 0.6956 0.7192; 0.4319 0.6305 0.7158; 0.4361 0.0878 0.6992; 0.9527 0.0858 0.6897; 0.5695 0.3084 0.6670; 0.0721 0.3596 0.6666; 0.6417 0.7298 0.6628; 0.1842 0.7042 0.6576; 0.2836 0.9776 0.6262; 0.7755 0.9542 0.6254; 0.7913 0.3931 0.6174; 0.2976 0.3982 0.6063; 0.9251 0.6228 0.5816; 0.4358 0.6363 0.5808; 0.9805 0.0470 0.5737; 0.4921 0.0402 0.5711; 0.1102 0.2777 0.5380; 0.6184 0.2827 0.5378; 0.1404 0.7099 0.5302; 0.6413 0.7144 0.5259; 0.2738 0.9416 0.4948; 0.7797 0.9449 0.4945; 0.3179 0.3670 0.4864; 0.8214 0.3650 0.4853; 0.4486 0.6004 0.4514; 0.9537 0.6013 0.4513; 0.4837 0.0289 0.4432; 0.9841 0.0311 0.4411; 0.6169 0.2605 0.4094; 0.1199 0.2620 0.4088; 0.6585 0.6850 0.3996; 0.1580 0.6860 0.3993; 0.2921 0.9261 0.3642; 0.7850 0.9269 0.3640; 0.8319 0.3324 0.3566; 0.3324 0.3344 0.3556; 0.9639 0.5697 0.3292; 0.4634 0.5701 0.3290; 0.0048 0.9943 0.3100; 0.5011 0.9990 0.3092; 0.1014 0.2846 0.2755; 0.6141 0.2832 0.2750; 0.6938 0.6083 0.2731; 0.2065 0.5818 0.2700; 0.0002 0.9389 0.2301", "Hf": "0.2693 0.4379 0.6936; 0.7710 0.4211 0.6818; 0.6152 0.7608 0.6010; 0.1226 0.7419 0.5987; 0.9609 0.0750 0.5135; 0.4640 0.0673 0.5115; 0.3033 0.3913 0.4268; 0.8048 0.3877 0.4259; 0.1484 0.6996 0.3409; 0.6457 0.7048 0.3406", "Zr": "0.7477 0.9621 0.6845; 0.2734 0.9312 0.6841; 0.1084 0.2658 0.5977; 0.6163 0.2519 0.5967; 0.4567 0.5798 0.5114; 0.9591 0.5754 0.5109; 0.3006 0.8970 0.4244; 0.7995 0.8989 0.4244; 0.1380 0.2202 0.3367; 0.6392 0.2201 0.3359"}}, "notes_on_the_results": {"doubts": ["The bare film that its change counts from is only metastable, 0.03 J/m² over one that has left the phase, in r²SCAN+rVV10.", "No barrier towards the lower film was calculated, so this one may only rest on a shoulder on the way there.", "Some of its molecules are on no cation, and can turn at little cost, so its levels and the vacuum's step are those of just one of many nearly tied arrangements."]}, "run_times": ["a crystal's r²SCAN+rVV10 relaxation in VASP, with steps from PET-MAD, 5 runs (12 to 24 atoms): 246 to 776 s each on 16 vCPUs (AMD EPYC, Intel Xeon).", "a search of the faces with the learned potential PET-MAD, 5 runs (60 to 90 atoms): 301 to 2,323 s each on 16 vCPUs (AMD EPYC, Intel Xeon).", "a film's r²SCAN+rVV10 relaxation in VASP, with steps from PET-MAD, 6 runs (60 atoms): 713 to 1,944 s each on 16 vCPUs (AMD EPYC, Intel Xeon).", "a film's r²SCAN+rVV10 relaxation in VASP, with steps from PET-MAD, 5 runs (90 atoms): 945 to 2,049 s each on 32 vCPUs (AMD EPYC, Intel Xeon).", "relaxations with the learned potential PET-MAD, 5 runs (60 to 90 atoms): 79 to 235 s each on 8 vCPUs (AMD EPYC, Intel Xeon).", "a film's single points in VASP, in r²SCAN+rVV10, r²SCAN, PBEsol and the LDA, with Bader's charges by critic2 (90 atoms): 948 s on 32 vCPUs (AMD EPYC).", "a film's one-shot HSE06 single point in VASP, after one in r²SCAN+rVV10 (90 atoms): 1,657 s on 32 vCPUs (AMD EPYC).", "a crystal's single points in VASP, in r²SCAN+rVV10, r²SCAN, PBEsol and the LDA, with Bader's charges by critic2 (12 atoms): 261 s on 8 vCPUs (AMD EPYC).", "a crystal's one-shot HSE06 single point in VASP, after one in r²SCAN+rVV10, 3 runs (12 atoms): 203 to 313 s each on 8 vCPUs (AMD EPYC).", "a crystal's single points in VASP, in r²SCAN+rVV10, r²SCAN, PBEsol and the LDA, with Bader's charges by critic2, 2 runs (12 atoms): 192 to 322 s each on 16 vCPUs (AMD EPYC).", "a film's single points in VASP, in r²SCAN+rVV10, r²SCAN, PBEsol and the LDA, with Bader's charges by critic2 (60 atoms): 989 s on 16 vCPUs (AMD EPYC).", "a film's one-shot HSE06 single point in VASP, after one in r²SCAN+rVV10 (60 atoms): 1,426 s on 16 vCPUs (AMD EPYC).", "a molecule's r²SCAN+rVV10 relaxation in VASP, and its single points in the other functionals (3 atoms): 457 s on 16 vCPUs (AMD EPYC)."]}